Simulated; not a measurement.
{"material": "amorphous Hf₈₉Ta₁₁ oxide", "family": "amorphous high-κ oxides", "design": {"base": "Hf", "second": "Ta", "second_percent": 11, "third": null, "third_percent": 0, "fourth": null, "fourth_percent": 0, "nitrogen": 0}, "nominal_atomic_percent": {"Hf": 29.13, "O": 67.27, "Ta": 3.6}, "method": "One cell of this glass, which learned potentials quenched from the melt and DFT then relaxed. One cell's values scatter about the glass's. Springs kept the hot anions from pairing. So fast a quench leaves more disorder than a real glass has, and the composition may really crystallise or unmix. VASP then calculated the cells in r²SCAN+rVV10 at one k-point, without spin. A cell counts as relaxed if no force is over 0.15 eV/Å. A learned potential proposes how the ions follow a strain or a field, and directions in which it slides are pinned. That can leave one cell's modulus a fifth too high. The moduli are Voigt's averages, an upper bound. Neighbours are counted within 1.32 times the cation's usual distance to its three nearest anions, and their means are over the cations. The mean bond length averages each kind of bond's median. The formation energy is from the elements' crystals and molecules, whose runs had their own cutoff and k-meshes, with no correction. The electrons' responses are plain r²SCAN's. The spectrum is of independent electrons on a finer mesh, with the empty bands raised by HSE06's shift. Tauc's line is fitted where α is 30,000 to 200,000 per cm, and no gap is given where it ends well below the cells' lowest transitions. The index is at 633 nm, from ε∞ in a finite field, with that spectrum's dispersion.", "check_against_measurements": {"summary": "Against measurements on dense films and bulk glasses of oxides and oxynitrides, this method's mean error, and its root-mean-square error in a change, were: density 1% low and 5% (45 cases); Young's modulus 18% low and 21% (29 cases); index 1% high and 3% (34 cases); dielectric constant κ 3% low and 37% (76 cases); Tauc gap 13% low and 23% (31 cases, and 1 with no value). Over amorphous materials of all sorts, they were 1% high and 2% for 50 bond lengths, and 1% high and 13% for 53 coordination numbers. No formation energy or thermal conductivity was compared.", "properties": {"density": {"bar": "met", "least_change_taken_as_resolved": "12%"}, "Young's modulus": {"bar": "missed, with an error in a change of 21% (23% among films), against a bar of 11% and 64% for predicting no change", "least_change_taken_as_resolved": "26%"}, "refractive index": {"bar": "missed, with an error in a change of 4.1% among films, against a bar of 3.5% and 19% for predicting no change", "least_change_taken_as_resolved": "7%"}, "dielectric constant κ": {"bar": "missed, with an error in a change of 37% (45% among films), against a bar of 15% and 90% for predicting no change", "least_change_taken_as_resolved": "57%"}, "Tauc gap": {"bar": "missed, with an error in a change of 23%, against a bar of 9% and 39% for predicting no change", "least_change_taken_as_resolved": "26%"}, "mean bond length": {"bar": "missed, with an error in a change of 2.7% among films, against a bar of 2% and 22% for predicting no change", "least_change_taken_as_resolved": "4%"}, "mean coordination number": {"bar": "missed, with an error in a change of 13% (15% among films), against a bar of 10% and 69% for predicting no change", "least_change_taken_as_resolved": "17%"}}}, "atoms_in_the_cell": {"Hf": 29, "O": 68, "Ta": 4}, "density_g_per_cm3": 9.303, "youngs_modulus_gpa": 144.689, "mean_coordination": 6.364, "mean_bond_length_angstrom": 2.093, "formation_energy_ev_per_atom": -3.631, "static_dielectric_constant": 19.36, "refractive_index": 2.103, "tauc_gap_ev": 5.148, "bulk_modulus_gpa": 136.485, "shear_modulus_gpa": 54.669, "electronic_dielectric_constant": 4.288, "hse06_gap_between_levels_at_gamma_ev": 5.129, "failures": [], "structure_from_the_learned_potential": {"cubic_cell_side_angstrom": 10.787, "positions_angstrom": {"Hf": [[7.36, 10.747, 0.465], [9.924, 5.401, 5.205], [5.601, 5.618, 9.516], [7.621, 7.671, 6.749], [0.092, 1.515, 0.318], [0.859, 0.141, 3.103], [4.777, 8.608, 8.782], [4.983, 3.419, 6.956], [10.31, 8.634, 0.374], [10.544, 8.775, 5.189], [6.718, 5.273, 4.917], [3.324, 6.11, 6.908], [2.824, 3.562, 9.969], [7.816, 6.054, 1.948], [4.627, 8.558, 5.096], [1.678, 2.731, 5.961], [8.617, 2.7, 2.431], [7.765, 3.259, 9.897], [5.159, 3.479, 1.732], [4.02, 0.337, 6.882], [3.878, 1.254, 3.722], [3.675, 0.19, 0.191], [1.208, 0.026, 8.476], [1.417, 3.484, 2.81], [2.057, 7.166, 3.277], [10.743, 5.47, 0.56], [8.455, 2.393, 5.865], [10.43, 3.265, 8.184], [7.101, 0.043, 8.019]], "O": [[8.931, 1.478, 0.779], [2.039, 0.852, 6.881], [10.68, 2.037, 2.477], [10.553, 4.793, 7.005], [9.772, 3.928, 10.024], [4.217, 4.853, 0.226], [2.864, 4.267, 6.269], [0.613, 9.084, 9.455], [5.163, 5.354, 6.298], [3.164, 6.841, 4.895], [7.384, 1.26, 9.647], [5.617, 9.692, 7.066], [0.525, 9.348, 6.989], [8.504, 8.781, 5.07], [8.045, 5.675, 6.353], [5.418, 10.223, 1.322], [0.18, 10.4, 1.261], [8.229, 9.193, 7.905], [8.347, 6.164, 3.855], [10.499, 2.202, 6.366], [7.816, 0.509, 6.155], [10.221, 6.852, 9.728], [6.998, 2.864, 1.05], [6.227, 7.348, 5.26], [5.225, 7.335, 10.764], [8.02, 1.545, 3.941], [1.321, 7.478, 0.898], [8.62, 9.43, 10.63], [3.636, 6.669, 1.887], [1.806, 1.681, 4.15], [3.896, 8.602, 3.172], [8.899, 3.781, 4.411], [1.282, 9.044, 3.691], [9.541, 7.022, 1.365], [3.944, 2.106, 5.666], [3.435, 8.865, 0.162], [5.47, 1.847, 2.832], [1.237, 3.211, 0.65], [1.188, 5.412, 2.287], [0.76, 4.082, 4.591], [0.313, 6.91, 4.454], [6.362, 3.952, 8.673], [5.417, 1.505, 7.693], [3.971, 4.448, 8.502], [8.477, 2.799, 7.891], [8.023, 10.235, 2.347], [9.311, 4.487, 1.754], [1.675, 2.977, 8.398], [2.834, 0.421, 2.096], [10.106, 10.579, 4.323], [1.782, 5.389, 10.256], [6.599, 3.347, 5.717], [6.284, 4.796, 2.863], [3.784, 8.174, 6.933], [3.385, 10.324, 8.728], [7.158, 5.252, 0.007], [10.474, 1.191, 9.123], [1.492, 6.706, 7.632], [3.396, 3.301, 2.843], [5.965, 10.003, 9.687], [6.629, 7.692, 2.191], [9.755, 7.34, 6.637], [3.678, 6.821, 9.021], [4.148, 2.204, 0.088], [3.699, 10.422, 5.028], [1.863, 0.757, 10.324], [6.062, 9.92, 4.282], [6.248, 7.171, 8.281]], "Ta": [[0.093, 7.672, 8.137], [2.994, 6.794, 0.114], [7.82, 10.388, 4.179], [5.018, 8.377, 1.653]]}}, "structure_relaxed_by_dft": {"cubic_cell_side_angstrom": 10.764, "positions_angstrom": {"Hf": [[7.344, 10.713, 0.477], [9.913, 5.397, 5.181], [5.597, 5.61, 9.49], [7.606, 7.644, 6.729], [0.07, 1.538, 0.297], [0.849, 0.153, 3.088], [4.766, 8.587, 8.77], [4.975, 3.405, 6.947], [10.295, 8.63, 0.38], [10.523, 8.762, 5.171], [6.699, 5.259, 4.907], [3.31, 6.094, 6.894], [2.806, 3.548, 9.943], [7.813, 6.054, 1.946], [4.609, 8.534, 5.079], [1.667, 2.725, 5.948], [8.602, 2.703, 2.434], [7.738, 3.249, 9.874], [5.145, 3.476, 1.725], [4.016, 0.331, 6.874], [3.879, 1.248, 3.721], [3.653, 0.2, 0.199], [1.205, 0.022, 8.455], [1.417, 3.478, 2.8], [2.052, 7.167, 3.259], [10.728, 5.462, 0.563], [8.423, 2.382, 5.842], [10.391, 3.25, 8.157], [7.106, 0.034, 8.016]], "O": [[8.9, 1.443, 0.801], [2.04, 0.86, 6.868], [10.658, 2.044, 2.464], [10.531, 4.788, 6.993], [9.769, 3.868, 10.024], [4.2, 4.842, 0.225], [2.864, 4.25, 6.245], [0.602, 9.071, 9.439], [5.158, 5.347, 6.306], [3.154, 6.827, 4.887], [7.349, 1.259, 9.649], [5.615, 9.672, 7.056], [0.527, 9.327, 6.968], [8.478, 8.753, 5.057], [8.027, 5.653, 6.347], [5.391, 10.222, 1.314], [0.18, 10.398, 1.248], [8.262, 9.163, 7.876], [8.34, 6.161, 3.853], [10.464, 2.201, 6.338], [7.783, 0.496, 6.14], [10.193, 6.828, 9.719], [6.994, 2.872, 1.057], [6.213, 7.325, 5.244], [5.207, 7.304, 10.747], [8.002, 1.537, 3.928], [1.328, 7.475, 0.902], [8.609, 9.412, 10.588], [3.652, 6.654, 1.893], [1.803, 1.682, 4.141], [3.857, 8.593, 3.164], [8.865, 3.775, 4.394], [1.268, 9.038, 3.675], [9.525, 7.021, 1.371], [3.952, 2.092, 5.648], [3.44, 8.846, 0.149], [5.471, 1.845, 2.827], [1.25, 3.217, 0.656], [1.205, 5.408, 2.275], [0.748, 4.079, 4.576], [0.323, 6.9, 4.429], [6.332, 3.932, 8.653], [5.412, 1.497, 7.692], [3.951, 4.437, 8.485], [8.441, 2.778, 7.877], [8.011, 10.179, 2.345], [9.301, 4.486, 1.75], [1.655, 2.972, 8.372], [2.817, 0.42, 2.094], [10.073, 10.563, 4.318], [1.778, 5.374, 10.226], [6.579, 3.334, 5.702], [6.272, 4.795, 2.86], [3.777, 8.156, 6.921], [3.377, 10.304, 8.722], [7.153, 5.245, 0.002], [10.437, 1.179, 9.084], [1.489, 6.707, 7.636], [3.398, 3.289, 2.842], [5.99, 9.944, 9.66], [6.616, 7.685, 2.177], [9.744, 7.305, 6.587], [3.68, 6.796, 9.002], [4.152, 2.204, 0.098], [3.682, 10.39, 5.023], [1.853, 0.796, 10.293], [6.037, 9.893, 4.272], [6.241, 7.159, 8.263]], "Ta": [[0.065, 7.66, 8.119], [3.002, 6.767, 0.115], [7.807, 10.359, 4.179], [4.998, 8.365, 1.651]]}}, "run_times": ["melt and quench on the learned potential PET-MAD-S 1.6 (with VASP's single points, to correct its pressure), 6 runs (97 to 101 atoms): 5,211 to 7,872 s each on 4 vCPUs (AMD EPYC, Intel Xeon).", "r²SCAN+rVV10 relaxation in VASP, 6 runs (97 to 101 atoms): 341 to 1,089 s each on 16 vCPUs (AMD EPYC, Intel Xeon).", "r²SCAN response to a field in VASP, 4 runs (97 to 101 atoms): 1,085 to 1,939 s each on 16 vCPUs (AMD EPYC, Intel Xeon).", "r²SCAN+rVV10 force constants in VASP, 4 runs (97 to 101 atoms): 641 to 941 s each on 16 vCPUs (AMD EPYC).", "r²SCAN+rVV10 elastic constants in VASP, 6 runs (97 to 101 atoms): 815 to 1,327 s each on 16 vCPUs (AMD EPYC).", "HSE06 levels in VASP, 4 runs (97 to 101 atoms): 219 to 303 s each on 16 vCPUs (AMD EPYC, Intel Xeon).", "r²SCAN optical spectrum in VASP, 4 runs (97 to 101 atoms): 448 to 874 s each on 16 vCPUs (AMD EPYC, Intel Xeon)."]}